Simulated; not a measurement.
{"formula": "Sc3ZnAl3Si2", "space_group": "P-62m", "property": "electric field gradients and quadrupole couplings", "method": {"name": "r²SCAN", "program": "dft", "known_error": "In our tests on 74 crystals, 83 quadrupole couplings of various elements lay typically 10% from the measured ones, and within 25% four times in five, though small ones can be far off."}, "notes": ["The gradients are for atoms at rest. Vzz is the tensor's principal value of largest size. A coupling is the size of eQVzz/h, for the isotope's tabulated quadrupole moment Q (Stone, IAEA, INDC(NDS)-0833, 2021)."], "caution": "Some of these results are doubtful; see the notes after them.", "values": {"sites": {"Sc": {"Vzz_1e21_V_per_m2": 1.11, "asymmetry": 0.09, "isotope": "45Sc", "quadrupole_coupling_size_MHz": 5.88, "highest_NQR_line_MHz": 1.26}, "Zn": {"Vzz_1e21_V_per_m2": -1.99, "asymmetry": 0.0, "isotope": "67Zn", "quadrupole_coupling_size_MHz": 5.87, "highest_NQR_line_MHz": 1.76}, "Al": {"Vzz_1e21_V_per_m2": 0.31, "asymmetry": 0.53, "Vzz_axis": "at right angles to c", "isotope": "27Al", "quadrupole_coupling_size_MHz": 1.1, "highest_NQR_line_MHz": 0.314}, "Si": {"Vzz_1e21_V_per_m2": -2.13, "asymmetry": 0.0}}}, "structure": {"cell": {"a": 6.725, "c": 3.934}, "sites": [["Sc", "3f", 0.4036, 0, 0], ["Zn", "1a", 0, 0, 0], ["Al", "3g", 0.7504, 0, 0.5], ["Si", "2d", "1/3", "2/3", 0.5]], "relaxed_in": "r²SCAN", "starting_structure": "a calculated one from the Alexandria database"}, "ground_state": {"method": "r²SCAN", "program": "dft", "energy_above_hull_meV_per_atom": 23, "magnetic_order": "none"}, "notes_on_the_results": {"notes": ["By Löwdin's projections, Al's p orbital along the axis of Vzz holds 0.79 electrons, and the two across it 0.89 each on average. These counts move charge from anions to cations, so they compare only between sites with like neighbours, and to about 0.03 electron. In our tests an imbalance of under 0.2 electron followed the gradient poorly.", "At Sc, Zn and Si, a coarser mesh of k-points may change the gradient by up to a quarter, or by 0.04 × 10²¹ V/m² where it is small."]}, "run_times": {"this_property": ["r²SCAN single point with electric field gradients (9 atoms, 3,024 k-points): 11 s on 16 vCPUs (AMD EPYC).", "r²SCAN single point with electric field gradients (9 atoms, 1,600 k-points): 27 s on 4 vCPUs (AMD EPYC).", "r²SCAN single point (9 atoms, 832 k-points): 20 s on 4 vCPUs (AMD EPYC).", "Together these used 6.1 vCPU-minutes."]}}